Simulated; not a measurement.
{"formula": "La2NbPt3Si4", "space_group": "P-4m2", "property": "electric field gradients and quadrupole couplings", "method": {"name": "r²SCAN", "program": "dft", "known_error": "These runs use the DFT code's usual PAW data, as the ground state did."}, "notes": ["The gradients are for atoms at rest. Vzz is the tensor's principal value of largest size. A coupling is the size of eQVzz/h, for the isotope's tabulated quadrupole moment Q (Stone, IAEA, INDC(NDS)-0833, 2021). A site's number counts its element's sites in the structure's order.", "Spin–orbit coupling is left out, which can move the gradients at and beside Pt. In our tests it moved some heavy elements' by next to nothing, and Bi's in Bi₂Se₃ by over half.", "The gradients are those of the magnetic state, whose order, uneven filling of the orbitals or slight distortion can give a site a gradient or an asymmetry that the structure's symmetry forbids. Where it makes a site's atoms differ, the largest is given. An NQR line leaves out the hyperfine field of that order, which would split it."], "caution": "Some of these results are doubtful; see the notes after them.", "values": {"sites": {"La": {"Vzz_1e21_V_per_m2": 2.31, "asymmetry": 0.73, "isotope": "139La", "quadrupole_coupling_size_MHz": 11.5, "highest_NQR_line_MHz": 2.32}, "Nb": {"Vzz_1e21_V_per_m2": 1.21, "asymmetry": 0.0, "isotope": "93Nb", "quadrupole_coupling_size_MHz": 9.34, "highest_NQR_line_MHz": 1.56}, "Pt1": {"Vzz_1e21_V_per_m2": 17.8, "asymmetry": 0.0, "Vzz_axis": "along c"}, "Pt2": {"Vzz_1e21_V_per_m2": -4.44, "asymmetry": 0.65, "Vzz_axis": "at right angles to c"}, "Si1": {"Vzz_1e21_V_per_m2": -3.08, "asymmetry": 0.0}, "Si2": {"Vzz_1e21_V_per_m2": -2.81, "asymmetry": 0.0}, "Si3": {"Vzz_1e21_V_per_m2": -3.7, "asymmetry": 0.61}}}, "structure": {"cell": {"a": 4.273, "c": 10.299}, "sites": [["La", "2g", 0, 0.5, 0.2623], ["Nb", "1a", 0, 0, 0], ["Pt", "1b", 0.5, 0.5, 0], ["Pt", "2g", 0, 0.5, 0.6152], ["Si", "1c", 0.5, 0.5, 0.5], ["Si", "1d", 0, 0, 0.5], ["Si", "2g", 0, 0.5, 0.8596]], "relaxed_in": "r²SCAN", "starting_structure": "a calculated one from the Alexandria database"}, "ground_state": {"method": "r²SCAN", "program": "dft", "energy_above_hull_meV_per_atom": 47, "magnetic_order": "antiferromagnetic", "kind_of_order_is_decided_in_this_method": false}, "notes_on_the_results": {"notes": ["At Pt2, a coarser mesh of k-points changes the gradient by 11%.", "By Löwdin's projections in the DFT code, Pt1's d orbitals hold 8.92 electrons, and dxy + dx²−y² − (dxz + dyz)/2 − dz² is −0.07, with z along the axis of Vzz; Pt2's d orbitals hold 8.91 electrons, and dxy + dx²−y² − (dxz + dyz)/2 − dz² is +0.04, with z along the axis of Vzz. These counts move charge from anions to cations, so they compare only between sites with like neighbours, and to about 0.03 electron. A positive imbalance makes Vzz more positive, but uneven p orbitals, which aren't counted, often outweigh it.", "The gradient at Pt1 and Pt2 is what is left of large parts that cancel.", "At La, Nb, Si1, Si2 and Si3, a coarser mesh of k-points may change the gradient by up to a quarter, or by 0.04 × 10²¹ V/m² where it is small.", "We haven't compared a gradient at Pt1 and Pt2 with measurement, so the known error doesn't cover it.", "The remaining notes are on the crystal's structure and ground state.", "The magnetic order is undecided, since the lowest states are too close to rank with confidence. Only some starts reach its moments, and DFT often gives such a metal moments that the real one lacks, so this one's may not be real."]}, "run_times": {"this_property": ["r²SCAN single point with electric field gradients (20 atoms, 484 k-points, spin-polarised): 6.9 min on 16 vCPUs (Intel Xeon).", "r²SCAN single point with electric field gradients on a coarser k-mesh as a check (20 atoms, 256 k-points, spin-polarised): 4.7 min on 4 vCPUs (Intel Xeon).", "r²SCAN single point (20 atoms, 256 k-points, spin-polarised): 73 s on 16 vCPUs (AMD EPYC).", "Together these used 2.5 vCPU-hours."]}}